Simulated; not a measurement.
{"formula": "KH4F5", "space_group": "I4_1/a", "property": "Seebeck coefficient against doping and temperature", "of": {"carriers": "holes"}, "method": {"name": "Boltzmann equation at a constant relaxation time, on r²SCAN's bands with spin–orbit coupling", "program": "The DFT code and BoltzTraP2 26.3.1", "known_error": "In our only tests with gaps over 1 eV in r²SCAN, on three oxides and TiCoSb, whose gaps reach 2.2 eV, it fell short of all 14 measured coefficients, typically by a third."}, "notes": ["BoltzTraP2 interpolated the bands from 65 k-points that symmetry leaves distinct, and misses further points near the edges by about 2 meV.", "Each mass is that of one parabolic band with as many holes and the same conductivity or Seebeck coefficient.", "The values without an axis are for grains of all orientations side by side.", "While one sign of carrier conducts, the coefficient depends on how the relaxation time changes with energy, and not on its length. The second set of values has scattering in proportion to the density of states, which in doped crystals missed measurements by more, nearly always falling short, and sometimes had the wrong sign.", "Doping only moves the Fermi level in the static crystal's bands, which is crude at 10²¹ per cm³. Phonon drag and polarons are left out, and whether the crystal can be so doped or so heated isn't calculated.", "The remaining notes are on the crystal's structure and ground state.", "The gap of a halide in r²SCAN is typically 25 to 35% too narrow, by our tests."], "caution": "Some of these results are doubtful; see the notes after them.", "structure": {"origin_choice": 2, "cell": {"a": 6.215, "c": 12.791}, "sites": [["K", "4a", 0, 0.25, 0.125], ["H", "16f", 0.1218, 0.0961, 0.6885], ["F", "4b", 0, 0.25, 0.625], ["F", "16f", 0.2045, 0.4927, 0.2714]], "relaxed_in": "r²SCAN", "starting_structure": "a measured one from the Crystallography Open Database"}, "values": {"net_doping_per_cm3": [1e+18, 1e+19, 1e+20, 1e+21], "seebeck_coefficient_microvolt_per_K": {"300 K": [865, 667, 468, 270], "600 K": [935, 737, 538, 340], "900 K": [972, 774, 576, 378]}, "seebeck_coefficient_with_scattering_by_density_of_states_microvolt_per_K": {"300 K": [824, 626, 428, 231], "600 K": [916, 719, 520, 323], "900 K": [977, 779, 581, 384]}, "seebeck_coefficient_by_axis_microvolt_per_K": {"a": {"300 K": [855, 657, 458, 260], "600 K": [929, 731, 533, 335], "900 K": [969, 771, 573, 375]}, "c": {"300 K": [886, 687, 489, 291], "600 K": [945, 746, 548, 350], "900 K": [978, 779, 581, 383]}}, "conductivity_over_relaxation_time_1e18_per_ohm_m_s": {"300 K": [0.00073, 0.0073, 0.072, 0.69], "600 K": [0.00037, 0.0037, 0.037, 0.36], "900 K": [0.00027, 0.0027, 0.027, 0.26]}, "conductivity_over_relaxation_time_by_axis_1e18_per_ohm_m_s": {"a": {"300 K": [0.00074, 0.0074, 0.074, 0.69], "600 K": [0.00036, 0.0036, 0.036, 0.35], "900 K": [0.00025, 0.0025, 0.025, 0.25]}, "c": {"300 K": [0.0007, 0.007, 0.069, 0.67], "600 K": [0.00041, 0.0041, 0.04, 0.4], "900 K": [0.0003, 0.003, 0.03, 0.3]}}, "fermi_level_below_the_valence_band_top_eV": {"300 K": [-0.22, -0.16, -0.1, -0.04], "600 K": [-0.49, -0.37, -0.25, -0.13], "900 K": [-0.77, -0.59, -0.41, -0.23]}, "conductivity_mass_in_electron_masses": {"300 K": [39, 39, 39, 41], "600 K": [75, 75, 75, 77], "900 K": [110, 110, 110, 110]}, "seebeck_mass_in_electron_masses": {"300 K": [18, 18, 18, 17], "600 K": [15, 15, 15, 15], "900 K": [14, 14, 14, 14]}, "highest_power_factor_over_relaxation_time_1e10_W_per_m_K2_s": {"300 K": 5.0, "600 K": 4.2, "900 K": 3.7}, "doping_at_that_power_factor_per_cm3": {"300 K": 1e+21, "600 K": 1e+21, "900 K": 1e+21}, "seebeck_coefficient_at_that_power_factor_microvolt_per_K": {"300 K": 270, "600 K": 340, "900 K": 378}, "gap_of_these_bands_eV": 8.49}, "ground_state": {"method": "r²SCAN", "program": "dft", "energy_above_hull_meV_per_atom": 0, "magnetic_order": "none"}, "notes_on_the_results": {"notes": ["The holes are so heavy that they may hop rather than move in bands, which the calculation assumes.", "The bands have a gap of 8.49 eV, against a gap of 8.49 eV without spin–orbit coupling.", "Within 0.3 eV of their top, the valence bands have maxima at the zone-boundary point k = (0, 0, 1) (one valley, shared by 2 bands), at Γ (one valley, 0.04 eV lower), at Γ (one valley, 0.07 eV lower), at Γ (one valley, shared by 2 bands, 0.09 eV lower) and further off at other points. Here k is in the reciprocal axes of the conventional cell. Valleys with a barrier of under 15 meV between them count as one.", "The highest power factor is sought among the dopings of 10¹⁷ to 10²¹ per cm³ that give the coefficient the carriers' own sign, and leave the Fermi level within 0.5 eV of the gap. At 300, 600 and 900 K it is still rising at one of those limits.", "The remaining notes are on the crystal's structure and ground state.", "Its volume ends 8% smaller than in the measured structure from which it began, which is beyond the usual error."]}, "run_times": {"this_property": ["r²SCAN+SOC single point with band energies, 3 runs (20 atoms, 36 k-points): from 8 s (bands at 15 k-points) to 19 s (bands at 56 k-points) on 16 vCPUs (AMD EPYC), summing to 37 s.", "BoltzTraP2, band interpolation and Boltzmann transport (20 atoms, 23 bands, 65 irreducible k-points): 7 s on 4 vCPUs (AMD EPYC).", "BoltzTraP2, band interpolation and search for valleys (20 atoms, 23 bands, 65 irreducible k-points): 3 s on 4 vCPUs (AMD EPYC).", "Together these used 11 vCPU-minutes."]}}